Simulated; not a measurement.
{"formula": "LiMg4Ru2H13", "space_group": "P6_3/mmc", "property": "band gap under pressure", "method": {"name": "r²SCAN, from cells of slightly less and more volume with the shape and atoms relaxed, at 0 K", "program": "dft", "known_error": "In our tests of r²SCAN on nine mostly stiff crystals without moments, the gap's dE/d ln V was on average 1.0 eV from the measured one and its dE/dP 7 meV per GPa, though a soft crystal's error per GPa can be many times that."}, "notes": ["The remaining notes are on the crystal's structure and ground state.", "The gap in r²SCAN is typically 20 to 30% too narrow, by our tests."], "values": {"gap_slope_with_pressure_meV_per_GPa": 15.8, "gap_slope_with_log_volume_eV": -1.05, "least_direct_gap_slope_with_log_volume_eV": -1.05, "hydrostatic_bulk_modulus_GPa": 66.5}, "structure": {"cell": {"a": 4.673, "c": 18.259}, "sites": [["Li", "2c", "1/3", "2/3", 0.25], ["Mg", "4e", 0, 0, 0.149], ["Mg", "4f", "1/3", "2/3", 0.5526], ["Ru", "4f", "1/3", "2/3", 0.1044], ["H", "2b", 0, 0, 0.25], ["H", "12k", 0.1653, 0.3306, 0.0515], ["H", "12k", 0.5007, 1.0014, 0.6596]], "relaxed_in": "r²SCAN", "starting_structure": "a calculated one from the Materials Cloud three-dimensional crystals database, as copied in the data set Massive Atomic Diversity"}, "ground_state": {"method": "r²SCAN", "program": "dft", "energy_above_hull_meV_per_atom": 0, "band_gap_eV": 3.51, "magnetic_order": "none"}, "notes_on_the_results": {"notes": ["With 2% less and more volume (steps of 0.02 in ln V), and the shape and atoms relaxed, the pressure changes by +1.39 and −1.27 GPa, which is a bulk modulus of 66.5 GPa. Each 1% of volume changes a by 0.32% and c by 0.36%.", "The r²SCAN gap changes by +21 meV when squeezed and by −21 meV when stretched, so dE/d ln V is −1.05 eV and dE/dP is 15.8 meV per GPa.", "The gap stays direct, so the least direct gap has nearly the same slope."]}, "run_times": {"this_property": ["r²SCAN relaxation in a fixed cell, 5 runs (40 atoms, 128 k-points): from 10 s (1 step) to 17 s (5 steps) on 16 vCPUs (AMD EPYC), summing to 67 s.", "r²SCAN single point with band energies, 3 runs (40 atoms, 50 k-points): from 8 s (bands at 26 k-points) to 8 s (bands at 14 k-points) on 16 vCPUs (AMD EPYC), summing to 24 s.", "Together these used 24 vCPU-minutes."]}}